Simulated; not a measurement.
{"step": "SiFCH3* → SiCH3* + F*", "face": "δ-Ni₂Si(100)", "about": "Part of a network of reactions for the thermal atomic layer deposition of Ni2Si on itself. The slab was cut from the crystal at rev-vdW-DF2's lattice (a = 5.016, b = 3.715, c = 7.040 Å), and is 6.9 Å thick, with its lowest 44% of atoms held and Ni outermost. In rev-vdW-DF2 it had the lowest surface energy, by only 1 to 3%, of 57 endings of 9 low-index faces that aren't polar, each in its smallest cell, at chemical potentials midway between those of the film's equilibria with its two neighbouring solids. In rev-vdW-DF2's tests of this slab with Cl, CO and an adatom, a finer k-mesh than the energies' moved an energy of adsorption by up to 0.007 eV (0.5%), a wider cell (where the site was the same) by 0.009 eV (0.7%), and more held layers by 0.07 eV (5.0%), where the percentages are of those energies' mean size. The film is taken to be this form of the crystal, though it may grow in another, or be amorphous.", "method": "Plane-wave PAW DFT in our DFT code. rev-vdW-DF2 made the structures and vibrations, from starts that learned potentials proposed, and r²SCAN+rVV10, optB88-vdW and RPBE are single points on those structures. optB88-vdW is close kin to rev-vdW-DF2, so their agreement shows little, and RPBE has no dispersion, so it binds large fragments too weakly. A star marks what is adsorbed. Each fragment is alone in its cell on a clean face, where a film that grows is crowded and rough. Energies are electronic, with no zero-point energy unless they say so. The slab is Ni48Si24, with its lowest 32 atoms held, in a cell of 1.05 nm² by 22.5 Å, with a dipole correction. Its k-mesh is 2×2 shifted for structures and 3×3 for energies, which are extrapolated from a Gaussian smearing of 0.2 eV. Each energy had a search for lower electronic states. rev-vdW-DF2's also tested for a magnet, and the other methods have spin only where it found one. Wavenumbers are with the slab held still, so by the reduced mass the stretch of a bond to one of its atoms is too low, by up to about half where that atom is much the lighter. Reactants and products are each at their lowest found, and apart, from runs that aren't among those timed here. Atoms count as bonded within 1.22 times the sum of their covalent radii plus 0.1 Å, and hollows of different stacking aren't told apart.", "search": "The learned potential PET-MAD began 18 scans and 40 guesses with the bonds half made, and refined the lowest, which it also tried at 24 other places. Another learned potential climbed from 32 copies of the lowest tops. DFT tried 4 of the lowest paths, and a lower one may exist. Moves between sites and conformers are taken to be faster than the step. One calculator jumped between all these structures, which is the likely cause of any warning on its trajectory's energy.", "known_errors": ["Against 15 barriers of small molecules on Ru, Rh, Ir and NiAl, derived from measurements (three are those of functionals that match molecular beams, one of them RPBE), the mean absolute error was 0.41 eV (46% of the mean size) in rev-vdW-DF2, 0.50 (55%) in r²SCAN+rVV10, 0.35 (39%) in optB88-vdW and 0.16 (18%) in RPBE. On average rev-vdW-DF2 put the 7 from the gas 0.56 eV (77%) too low, the 5 splittings on the surface 0.29 eV (31%) too low and the 3 recombinations 0.28 eV (22%) too high. In rev-vdW-DF2, 29 differences between them of over 0.2 eV (0.87 on average) were 58% off, and 86% had the right sign. So rev-vdW-DF2 missed our pass mark (0.2 eV and 25%, with differences under 50% off and 85% right in sign). RPBE met it. Trends between faces are barely tested. No measured case had a halogen, a precursor or a large ligand, or was on Mo or a silicide.", "A random 162 steps were searched again on PET-MAD alone, about three times as hard and from another seed. In rev-vdW-DF2 its top was over 0.1 eV lower (about 14% of a typical barrier) in 24, and that much higher in 11. Only 10 of the lower ones were converged saddles that lead to the products, and those were at most 0.5 eV lower.", "As a test of the program alone, VASP made r²SCAN+rVV10 single points on the same structures for 1099 steps of smaller fragments without spin. Its barriers differed from our DFT code's by a mean 0.004 eV (0.6% of their mean size), and by at most 0.03."], "outcome": "The top is a saddle that was converged on DFT's forces, with a negative curvature along its mode. DFT relaxations from its two sides gave the structures before and after it. Those could stop at 0.05 eV/Å, so either may be a shelf and no true minimum.", "top_above_the_reactants_eV": {"rev-vdW-DF2": 0.8, "r²SCAN+rVV10": 0.94, "optB88-vdW": 0.74, "RPBE": 0.74, "range": "0.20 eV, 25% of their mean size (0.20 eV without RPBE)"}, "reaction_energy_eV": {"rev-vdW-DF2": 0.35, "r²SCAN+rVV10": 0.42, "optB88-vdW": 0.29, "RPBE": 0.19, "range": "0.23 eV, 74% of their mean size (0.13 eV without RPBE)", "signs": "agree"}, "rates": {"about": "By transition-state theory, at kT/h over the highest in free energy of the top and the two sides, with no tunnelling, diffusion or count of equivalent paths. Where two fragments meet, a constant is per site, and is to be multiplied by both coverages. The adsorbate's atoms vibrate harmonically on a rigid slab, with imaginary modes and those under 50 cm⁻¹ raised to that, which understates the entropy of what is loosely bound.", "°C": [200, 300, 400], "forward": {"rev-vdW-DF2_zero_point_change_to_the_top_eV": -0.02, "rev-vdW-DF2_prefactor_over_the_top_at_300_°C_per_s": "1.2e+13", "log10_rate_constant_per_s": {"rev-vdW-DF2": [4.6, 6.1, 7.2], "r²SCAN+rVV10": [3.1, 4.9, 6.2], "optB88-vdW": [5.3, 6.7, 7.7], "RPBE": [5.3, 6.7, 7.7], "range": [2.2, 1.8, 1.5], "range_without_RPBE": [2.2, 1.8, 1.5]}}, "backward": {"rev-vdW-DF2_zero_point_change_to_the_top_eV": -0.02, "rev-vdW-DF2_prefactor_over_the_top_at_300_°C_per_s": "2.4e+12", "log10_rate_constant_per_s": {"rev-vdW-DF2": [7.7, 8.5, 9.1], "r²SCAN+rVV10": [7.0, 8.0, 8.6], "optB88-vdW": [7.8, 8.6, 9.2], "RPBE": [6.7, 7.7, 8.4], "range": [1.1, 0.9, 0.8], "range_without_RPBE": [0.8, 0.6, 0.6]}}}, "in_rev-vdW-DF2": {"apart": {"SiFCH3*": "C to 1 Ni; H to 1 Ni; Si to 3 Ni and 1 Si", "SiCH3*": "Si to 4 Ni and 3 Si", "F*": "F to 1 Si"}, "along_the_path": {"before": {"eV_against_the_top_on_the_structures_mesh": -0.81, "parting_Si5–F6_Å": 1.63, "bonded": "Si to 3 Ni and 1 Si"}, "top": {"eV_against_the_top_on_the_structures_mesh": 0.0, "parting_Si5–F6_Å": 2.15, "bonded": "Si to 3 Ni and 2 Si; F to 1 Si"}, "after": {"eV_against_the_top_on_the_structures_mesh": -0.29, "parting_Si5–F6_Å": 3.19, "bonded": "Si to 3 Ni and 1 Si; F to 1 Si"}}, "at_the_top": {"bonds_to_the_slab_Å": {"Si5–Ni(s)": [2.21, 2.25, 2.6], "Si5–Si(s)": [2.65, 2.92], "F6–Si(s)": [1.81]}, "own_bonds_Å": {"C1–H2": 1.1, "C1–H3": 1.1, "C1–H4": 1.1, "C1–Si5": 1.88, "Si5–F6": 2.15}, "bader_charge_e": -0.09, "bader_charges_e": {"C1": -0.7, "H2": 0.04, "H3": 0.04, "H4": 0.04, "Si5": 1.36, "F6": -0.87}, "work_function_eV": {"clean": 4.95, "with_it": 4.64}, "d_band_centre_of_the_bonded_atoms_when_clean_eV": -1.52, "largest_move_of_a_slab_atom_Å": 0.2, "wavenumbers_cm-1": "168i 79 110 132 160 171 236 277 392 675 721 751 1205 1387 1391 2946 3031 3038", "structure_Å": "C1 0.00 0.00 3.07; H2 -1.04 -0.07 3.41; H3 0.42 0.95 3.42; H4 0.58 -0.84 3.48; Si5 0.07 -0.02 1.19; F6 -0.54 -2.08 1.20; Ni(s) -0.29 -0.27 -1.37; Si(s) 1.28 1.41 -0.68; Si(s) 0.07 -2.41 -0.48; Ni(s) -0.99 1.59 0.04; Ni(s) 1.73 -0.76 -0.06"}}, "run_times": ["a search for a fragment's poses with the learned potential PET-MAD (78 atoms): 312 s on 16 vCPUs (AMD EPYC).", "a search for a step's saddles with the learned potential PET-MAD (78 atoms): 1,577 s on 16 vCPUs (Intel Xeon).", "rev-vdW-DF2 search for a saddle and its ends in our DFT code, with the learned potential PET-MAD choosing the steps, 2 runs (78 atoms): 312 to 801 s each on 16 vCPUs (AMD EPYC, Intel Xeon).", "rev-vdW-DF2 relaxation of a slab in our DFT code (72 atoms): 23 s on 16 vCPUs (AMD EPYC).", "rev-vdW-DF2 single point on a slab in our DFT code, with a search for lower electronic states, 3 runs (72 to 78 atoms): 21 to 251 s each on 16 vCPUs (AMD EPYC).", "r²SCAN+rVV10 single point on a slab in our DFT code, with a search for lower electronic states, 2 runs (72 to 78 atoms): 89 to 410 s each on 16 vCPUs (AMD EPYC, Intel Xeon).", "optB88-vdW single point on a slab in our DFT code, with a search for lower electronic states, 2 runs (72 to 78 atoms): 32 to 68 s each on 16 vCPUs (AMD EPYC).", "RPBE single point on a slab in our DFT code, with a search for lower electronic states, 2 runs (72 to 78 atoms): 26 to 71 s each on 16 vCPUs (AMD EPYC, Intel Xeon).", "searches for saddles and their ends with a learned potential, and not DFT (78 atoms): 6 s on one shared H100.", "rev-vdW-DF2 force constants of an adsorbate by finite differences in our DFT code (78 atoms): 517 s on 16 vCPUs (AMD EPYC)."]}